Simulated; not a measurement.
{"formula": "TaCo2", "space_group": "Fd-3m", "property": "relaxed structure and ground state", "method": {"name": "LDA", "program": "dft", "in_general": "The crystal is relaxed with density functional theory in a plane-wave PAW code, using LDA, the local density approximation, with spin. DFT starts from a learned potential's guess (PET-MAD or PET-OMat) where that lies near the starting structure, and from the starting structure too where the guess goes far. A few collinear magnetic orders are tried wherever a moment survives, and the relaxation keeps the starting symmetry unless such an order lowers it. All this is at 0 K, for perfectly ordered crystals, without zero-point energy, spin–orbit coupling, a Hubbard U or long-range dispersion forces.", "caveats": ["Its PAW files were made for PBE, and in tests two programs' LDA formation energies typically differed by 0.01 eV per atom, and by 0.02 in oxides."]}, "notes": ["This is the lowest state found from six collinear starts."], "values": {"volume_Å3_per_atom": 11.88, "density_g_per_cm3": 13.92, "formation_energy_eV_per_atom": -0.304, "band_gap_eV": 0.0, "magnetic_order": "none"}, "structure": {"origin_choice": 2, "cell": {"a": 6.582}, "sites": [["Ta", "8a", 0.125, 0.125, 0.125], ["Co", "16d", 0.5, 0.5, 0.5]], "relaxed_in": "LDA", "starting_structure": "a measured one from the Crystallography Open Database", "before_relaxation": {"space_group": "Fd-3m", "origin_choice": 2, "cell": {"a": 6.71}, "sites": [["Ta", "8a", 0.125, 0.125, 0.125], ["Co", "16d", 0.5, 0.5, 0.5]]}}, "measured": ["Measured at an unlisted temperature: a = 6.710 Å (Dopovidi Akademii Nauk Ukrains'koi RSR, Seriya A: Fiziko-Tekhnichni ta Matematichni Nauki, page 852, 1971; COD 1525074). The relaxed volume is 5.6% smaller."], "notes_on_the_results": {"notes": ["Relaxed TaCo₂: space group Fd-3m, 6 atoms in the primitive cell, 11.88 Å³ per atom, 13.92 g/cm³", "Neighbours: Ta has 12 Co at 2.73 Å and 4 Ta at 2.85 Å. Co has 6 Co at 2.33 Å and 6 Ta at 2.73 Å [icosahedron].", "Formation energy: −0.304 eV per atom, from bcc Ta (space group Im-3m) and ferromagnetic hcp Co (space group P6_3/mmc).", "Magnetism: no moments.", "Band gap (LDA): none, so it is a metal. The density of states at the Fermi level, averaged over about 0.1 eV, is 1.68 per eV per atom."]}, "run_times": {"this_calculation": ["LDA single point, 13 runs: from 2 s (6 atoms, 8×8×8 k-mesh, light settings) to 47 s (12 atoms, 216 k-points, spin-polarised, light settings) on 4 vCPUs, summing to 3.2 min.", "LDA relaxation, 2 runs (6 atoms, 8×8×8 k-mesh, spin-polarised, 4 steps): 9 to 18 s each on 4 vCPUs.", "LDA single point with band energies (6 atoms, 9×9×9 k-mesh, bands at 108 k-points): 5 s on 4 vCPUs (AMD EPYC).", "Together these used 15 vCPU-minutes."]}}